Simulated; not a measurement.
{"material": "amorphous Ge₃₁Sb₂₃As₈Te₃₈", "family": "selector and phase-change alloys", "design": {"base": "Te", "second": "Ge", "second_percent": 31, "third": "Sb", "third_percent": 23, "fourth": "As", "fourth_percent": 8}, "nominal_atomic_percent": {"As": 8.0, "Ge": 31.0, "Sb": 23.0, "Te": 38.0}, "method": "One cell of this glass, which learned potentials quenched from the melt and DFT then relaxed. One cell's values scatter about the glass's. The melts were cooled under a load, which was chosen to bring six trial glasses near their measured densities. So fast a quench leaves more disorder than a real glass has, and the composition may really crystallise or unmix. VASP then calculated the cells in r²SCAN+rVV10 at one k-point, without spin. A cell counts as relaxed if no force is over 0.15 eV/Å. A learned potential proposes how the ions follow a strain or a field, and directions in which it slides are pinned. That can leave one cell's modulus a fifth too high. The moduli are Voigt's averages, an upper bound. Neighbours are counted within 0.4 Å of the sum of their covalent radii but not across four-membered rings, and their means are over the atoms. The mean bond length averages each kind of bond's median. The formation energy is from the elements' crystals and molecules, whose runs had their own cutoff and k-meshes, with no correction. The electrons' responses are plain r²SCAN's. The spectrum is of independent electrons on a finer mesh, with the empty bands raised by HSE06's shift. Tauc's line is fitted where α is 100,000 to 400,000 per cm. The index is at 1550 nm, from that spectrum alone. The index leaves out the defects' absorption, below the Tauc gap or under 0.25 eV in r²SCAN. A nearly gapless cell's index can be a fifth from the others'.", "check_against_measurements": {"summary": "Against measurements on chalcogenide films and glasses, this method's mean error, and its root-mean-square error in a change, were: density 3% low and 4% (32 cases, and 1 with no value); Young's modulus 14% low and 20% (32 cases); index 7% high and 11% (18 cases); dielectric constant κ 4% high and 24% (8 cases, and 2 with no value); Tauc gap 22% low and 29% (27 cases). Over amorphous materials of all sorts, they were 1% high and 2% for 50 bond lengths, and 1% high and 13% for 53 coordination numbers. Between like materials the Tauc gap did no better than predicting no change. There were too few cases to judge dielectric constant κ. No formation energy or thermal conductivity was compared.", "properties": {"density": {"bar": "met", "least_change_taken_as_resolved": "10%"}, "Young's modulus": {"bar": "missed, with an error in a change of 20%, against a bar of 13% and 44% for predicting no change", "least_change_taken_as_resolved": "22%"}, "refractive index": {"bar": "missed, with an error in a change of 11%, against a bar of 3.5% and 22% for predicting no change", "least_change_taken_as_resolved": "13%"}, "mean bond length": {"bar": "missed, with an error in a change of 2.7% among films, against a bar of 2% and 22% for predicting no change", "least_change_taken_as_resolved": "4%"}, "mean coordination number": {"bar": "missed, with an error in a change of 13% (15% among films), against a bar of 10% and 69% for predicting no change", "least_change_taken_as_resolved": "17%"}}, "failed": {"Tauc gap, between like materials": "an error in a change of 29%, against a bar of 9% and 24% for predicting no change"}}, "atoms_in_the_cell": {"As": 8, "Ge": 30, "Sb": 22, "Te": 37}, "density_g_per_cm3": 5.778, "youngs_modulus_gpa": 33.588, "mean_coordination": 3.031, "mean_bond_length_angstrom": 2.73, "formation_energy_ev_per_atom": 0.078, "bulk_modulus_gpa": 23.761, "shear_modulus_gpa": 13.282, "failures": [], "structure_from_the_learned_potential": {"cubic_cell_side_angstrom": 14.307, "positions_angstrom": {"As": [[2.575, 9.252, 12.362], [10.262, 11.325, 5.718], [10.975, 0.297, 11.164], [10.25, 5.024, 6.801], [2.25, 2.621, 2.092], [2.73, 7.893, 6.544], [13.906, 6.283, 6.152], [14.137, 10.455, 6.995]], "Ge": [[9.328, 1.96, 10.108], [0.237, 9.819, 12.81], [6.24, 4.498, 0.72], [11.13, 8.525, 8.262], [11.013, 12.925, 9.353], [5.544, 3.299, 11.328], [3.856, 2.726, 13.027], [7.116, 8.309, 1.465], [10.421, 4.209, 10.573], [12.058, 6.946, 11.872], [10.785, 1.741, 14.033], [4.511, 0.56, 14.082], [0.791, 4.802, 10.215], [2.929, 10.376, 10.171], [3.417, 8.345, 8.88], [9.458, 13.317, 4.292], [12.079, 5.013, 5.179], [5.183, 11.34, 9.657], [9.041, 0.871, 7.555], [3.418, 4.324, 0.656], [5.092, 6.121, 3.967], [10.154, 9.738, 3.753], [10.106, 10.6, 12.006], [2.28, 3.303, 4.465], [11.381, 10.492, 9.916], [12.56, 12.129, 6.003], [10.363, 1.786, 3.856], [13.653, 9.953, 10.564], [4.207, 1.172, 2.123], [0.836, 11.231, 9.163]], "Sb": [[3.783, 10.799, 14.196], [8.949, 13.052, 12.057], [8.511, 10.089, 7.359], [2.091, 10.316, 5.481], [8.422, 4.635, 13.206], [2.512, 0.812, 9.365], [6.696, 13.681, 0.887], [9.804, 6.939, 10.159], [3.782, 13.573, 3.896], [3.454, 7.031, 1.975], [12.649, 8.314, 4.836], [11.318, 10.333, 0.086], [3.997, 4.799, 7.805], [8.131, 8.753, 11.873], [2.6, 13.254, 13.277], [13.105, 8.039, 14.103], [6.482, 5.764, 11.305], [5.331, 8.167, 5.7], [14.301, 0.439, 2.767], [6.404, 11.444, 5.617], [1.215, 5.906, 4.056], [13.924, 4.577, 1.967]], "Te": [[13.535, 7.484, 9.616], [2.255, 0.892, 5.659], [7.408, 5.861, 2.768], [8.356, 12.716, 9.046], [8.702, 7.99, 5.278], [0.573, 8.882, 3.247], [3.99, 12.063, 7.345], [13.373, 1.19, 0.224], [12.389, 4.378, 12.332], [1.331, 3.821, 7.714], [7.124, 14.204, 5.674], [3.168, 6.19, 10.466], [9.246, 7.451, 14.143], [4.408, 13.766, 11.011], [12.475, 12.536, 3.41], [4.589, 9.477, 3.246], [1.647, 2.419, 11.598], [10.085, 3.388, 1.709], [5.247, 7.277, 14.083], [11.608, 6.326, 2.919], [7.662, 5.299, 8.795], [6.68, 2.084, 2.281], [13.533, 12.025, 13.763], [11.965, 0.042, 7.302], [5.212, 2.437, 8.859], [1.128, 5.638, 14.071], [8.789, 3.153, 5.637], [9.633, 13.703, 0.594], [0.187, 13.502, 10.142], [7.581, 1.885, 12.193], [6.412, 11.192, 13.288], [8.036, 11.346, 3.018], [1.778, 12.607, 2.094], [4.838, 3.721, 5.063], [11.892, 3.736, 8.396], [12.829, 2.587, 4.721], [6.025, 8.655, 8.913]]}}, "structure_relaxed_by_dft": {"cubic_cell_side_angstrom": 14.302, "positions_angstrom": {"As": [[2.517, 9.215, 12.397], [10.2, 11.557, 5.636], [11.107, 0.267, 11.341], [10.3, 5.18, 6.726], [2.437, 2.669, 2.077], [2.704, 7.939, 6.55], [13.923, 6.401, 6.024], [14.027, 10.467, 6.965]], "Ge": [[9.445, 1.852, 10.142], [0.158, 9.765, 12.858], [6.444, 4.167, 0.889], [11.234, 8.43, 8.186], [11.329, 12.933, 9.465], [5.532, 3.264, 11.254], [3.89, 2.691, 13.001], [6.905, 8.302, 1.38], [10.389, 4.194, 10.464], [11.961, 6.869, 11.852], [10.721, 1.62, 14.096], [4.532, 0.534, 14.149], [0.864, 4.883, 10.271], [2.916, 10.398, 10.256], [3.473, 8.428, 8.868], [9.111, 13.446, 4.209], [12.122, 5.041, 5.052], [5.19, 11.386, 9.822], [9.305, 0.954, 7.546], [3.885, 4.224, 0.688], [4.953, 6.029, 3.847], [10.109, 9.987, 3.601], [10.093, 10.517, 11.936], [2.288, 3.323, 4.488], [11.401, 10.421, 9.87], [12.55, 12.281, 6.011], [10.376, 1.718, 4.142], [13.623, 9.845, 10.59], [4.364, 1.196, 2.208], [0.812, 11.154, 9.182]], "Sb": [[3.678, 10.769, 14.239], [9.004, 13.005, 12.005], [8.507, 10.249, 7.288], [2.065, 10.404, 5.56], [8.421, 4.432, 13.26], [2.348, 0.792, 9.456], [6.669, 13.427, 0.851], [9.758, 6.946, 10.09], [3.874, 13.538, 3.934], [3.366, 6.707, 1.607], [12.599, 8.405, 4.709], [11.132, 10.235, 0.095], [4.05, 4.908, 7.802], [8.036, 8.725, 11.778], [2.526, 13.289, 13.44], [12.976, 7.964, 14.116], [6.588, 5.695, 11.281], [5.262, 8.148, 5.561], [0.134, 0.577, 2.752], [6.232, 11.505, 5.801], [1.331, 6.047, 3.992], [14.039, 4.596, 1.938]], "Te": [[13.498, 7.401, 9.579], [2.19, 0.822, 5.585], [7.376, 5.894, 2.728], [8.634, 12.889, 8.916], [8.686, 8.216, 5.094], [0.674, 8.973, 3.247], [3.904, 12.159, 7.549], [13.32, 1.056, 0.192], [12.293, 4.327, 12.294], [1.35, 4.008, 7.708], [6.965, 14.264, 5.754], [3.257, 6.237, 10.469], [9.133, 7.453, 14.109], [4.326, 13.835, 11.076], [12.497, 12.807, 3.462], [4.485, 9.398, 3.109], [1.59, 2.479, 11.713], [10.157, 3.147, 1.906], [5.18, 7.284, 13.817], [11.752, 6.338, 2.704], [7.72, 5.147, 8.728], [6.906, 1.996, 2.386], [13.386, 11.93, 13.836], [12.278, 0.142, 7.475], [5.083, 2.436, 8.822], [0.915, 5.798, 14.027], [8.76, 3.427, 5.54], [9.587, 13.468, 0.589], [0.155, 13.335, 10.405], [7.527, 1.79, 12.113], [6.345, 11.147, 13.305], [7.682, 11.253, 3.055], [1.795, 12.594, 2.154], [4.852, 3.672, 5.131], [11.923, 3.834, 8.318], [12.834, 2.524, 4.943], [6.091, 8.601, 8.797]]}}, "run_times": ["melt and quench on a learned NEP in LAMMPS, and an anneal on PET-MAD-S 1.6, 6 runs (97 to 103 atoms): 1,076 to 1,199 s each on 4 vCPUs (AMD EPYC).", "r²SCAN+rVV10 relaxation in VASP, 6 runs (97 to 103 atoms): 390 to 1,689 s each on 16 vCPUs (AMD EPYC, Intel Xeon).", "r²SCAN response to a field in VASP, 3 runs (97 to 103 atoms): 2,262 to 5,616 s each on 16 vCPUs (AMD EPYC, Intel Xeon).", "r²SCAN+rVV10 force constants in VASP, 3 runs (97 to 103 atoms): 527 to 997 s each on 16 vCPUs (AMD EPYC).", "r²SCAN+rVV10 elastic constants in VASP, 6 runs (97 to 103 atoms): 700 to 2,119 s each on 16 vCPUs (AMD EPYC, Intel Xeon).", "HSE06 levels in VASP, 4 runs (97 to 103 atoms): 156 to 241 s each on 16 vCPUs (AMD EPYC, Intel Xeon).", "r²SCAN optical spectrum in VASP, 4 runs (97 to 103 atoms): 590 to 927 s each on 16 vCPUs (AMD EPYC).", "r²SCAN response to a field in VASP, with no result: 89 s on 16 vCPUs (AMD EPYC)."]}